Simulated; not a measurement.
{"formula": "CoC4O4·4H2O", "space_group": "C2/c", "property": "infrared spectrum", "method": {"name": "r²SCAN+U+rVV10 (U = 2.3 eV on Co), from the harmonic vibrations at Γ and the Born charges, with those charges from Berry phases, and with the electronic permittivity in HSE06", "program": "dft", "known_error": "In our tests of r²SCAN on 200 measured infrared and Raman lines of 41 crystals, half of the frequencies were within 1.6% and nine in ten within 7%, soft ones worst, but no intensity was compared with a measurement; none of those tests was on a magnet."}, "notes": ["In our tests HSE06's electronic permittivity was 5% below the measured one in MnO, and 7 to 25% below PBEsol+U's in four oxides.", "By symmetry, the optical modes are 30Ag + 30Bg, seen in Raman spectra alone; and 32Au + 31Bu, seen in infrared spectra alone.", "Only a few kinds of bond are examined in naming a mode's motion, so it may also stretch others.", "The lines are at their harmonic, transverse frequencies. Stability away from Γ wasn't calculated. Intensities are areas, averaged over directions and for a mole of the formula as it's written. A relative one has the largest as 100, and is null where symmetry forbids the line. Brackets give the direction of the field that is absorbed. Only the main shares of the kinetic energy are given.", "Harmonic stretches of bonds to H lie several per cent above the real ones.", "The remaining notes are on the crystal's structure and ground state.", "In our tests on oxides, the gap in r²SCAN with a U missed measured ones by 0.5 eV on average, and was about as often too wide as too narrow.", "r²SCAN+U+rVV10 can choose the wrong magnetic order, or give one to a crystal that really has none."], "caution": "Some of these results are doubtful; see the notes after them.", "values": {"infrared_active_lines": 63, "strongest_line_cm-1": 3478, "its_intensity_km_per_mol": 3521, "total_intensity_km_per_mol": 20824, "highest_polar_longitudinal_frequency_cm-1": 3695, "lines": [{"frequency_cm-1": 62, "symmetry": "Au (∥ b)", "relative_intensity": 0, "raman_active": false, "kinetic_energy": "O 51%, Co 30%, C 17%"}, {"frequency_cm-1": 62, "symmetry": "Bu (⊥ b)", "relative_intensity": 2, "raman_active": false, "kinetic_energy": "O 64%, Co 15%"}, {"frequency_cm-1": 81, "symmetry": "Ag", "relative_intensity": null, "raman_active": true, "kinetic_energy": "O 83%", "motion": "turns C₄O₄ groups"}, {"frequency_cm-1": 89, "symmetry": "Bu (⊥ b)", "relative_intensity": 0, "raman_active": false, "kinetic_energy": "O 49%, C 31%, Co 17%", "motion": "shifts C₄O₄ groups"}, {"frequency_cm-1": 94, "symmetry": "Au (∥ b)", "relative_intensity": 0, "raman_active": false, "kinetic_energy": "O 49%, Co 36%"}, {"frequency_cm-1": 97, "symmetry": "Bg", "relative_intensity": null, "raman_active": true, "kinetic_energy": "O 87%", "motion": "shifts H₂O groups"}, {"frequency_cm-1": 102, "symmetry": "Bu (⊥ b)", "relative_intensity": 0, "raman_active": false, "kinetic_energy": "O 66%, C 16%"}, {"frequency_cm-1": 108, "symmetry": "Ag", "relative_intensity": null, "raman_active": true, "kinetic_energy": "O 92%", "motion": "shifts H₂O groups"}, {"frequency_cm-1": 114, "symmetry": "Bg", "relative_intensity": null, "raman_active": true, "kinetic_energy": "O 88%", "motion": "turns C₄O₄ groups"}, {"frequency_cm-1": 117, "symmetry": "Ag", "relative_intensity": null, "raman_active": true, "kinetic_energy": "O 90%", "motion": "turns C₄O₄ groups"}, {"frequency_cm-1": 123, "symmetry": "Au (∥ b)", "relative_intensity": 0, "raman_active": false, "kinetic_energy": "O 60%, Co 24%"}, {"frequency_cm-1": 135, "symmetry": "Bg", "relative_intensity": null, "raman_active": true, "kinetic_energy": "O 86%", "motion": "turns C₄O₄ groups"}, {"frequency_cm-1": 136, "symmetry": "Bu (⊥ b)", "relative_intensity": 0, "raman_active": false, "kinetic_energy": "O 75%, Co 17%"}, {"frequency_cm-1": 146, "symmetry": "Au (∥ b)", "relative_intensity": 0, "raman_active": false, "kinetic_energy": "O 61%, Co 19%, C 19%"}, {"frequency_cm-1": 147, "symmetry": "Bu (⊥ b)", "relative_intensity": 0, "raman_active": false, "kinetic_energy": "O 53%, Co 34%"}, {"frequency_cm-1": 153, "symmetry": "Au (∥ b)", "relative_intensity": 0, "raman_active": false, "kinetic_energy": "O 54%, Co 22%, C 21%"}, {"frequency_cm-1": 157, "symmetry": "Bu (⊥ b)", "relative_intensity": 0, "raman_active": false, "kinetic_energy": "O 37%, C 36%, Co 16%"}, {"frequency_cm-1": 158, "symmetry": "Bg", "relative_intensity": null, "raman_active": true, "kinetic_energy": "O 89%", "motion": "shifts H₂O groups"}, {"frequency_cm-1": 166, "symmetry": "Bg", "relative_intensity": null, "raman_active": true, "kinetic_energy": "O 86%", "motion": "shifts H₂O groups"}, {"frequency_cm-1": 178, "symmetry": "Ag", "relative_intensity": null, "raman_active": true, "kinetic_energy": "O 86%", "motion": "turns C₄O₄ groups"}, {"frequency_cm-1": 188, "symmetry": "Ag", "relative_intensity": null, "raman_active": true, "kinetic_energy": "O 93%", "motion": "shifts H₂O groups"}, {"frequency_cm-1": 193, "symmetry": "Au (∥ b)", "relative_intensity": 0, "raman_active": false, "kinetic_energy": "O 77%", "motion": "shifts H₂O groups"}, {"frequency_cm-1": 203, "symmetry": "Bu (⊥ b)", "relative_intensity": 1, "raman_active": false, "kinetic_energy": "O 60%, Co 26%"}, {"frequency_cm-1": 204, "symmetry": "Au (∥ b)", "relative_intensity": 0, "raman_active": false, "kinetic_energy": "O 80%", "motion": "bends C₄O₄ groups"}, {"frequency_cm-1": 211, "symmetry": "Bg", "relative_intensity": null, "raman_active": true, "kinetic_energy": "O 87%", "motion": "shifts H₂O groups"}, {"frequency_cm-1": 224, "symmetry": "Bu (⊥ b)", "relative_intensity": 2, "raman_active": false, "kinetic_energy": "O 61%, C 24%", "motion": "bends C₄O₄ groups"}, {"frequency_cm-1": 225, "symmetry": "Bg", "relative_intensity": null, "raman_active": true, "kinetic_energy": "O 87%", "motion": "shifts H₂O groups"}, {"frequency_cm-1": 228, "symmetry": "Ag", "relative_intensity": null, "raman_active": true, "kinetic_energy": "O 89%", "motion": "shifts H₂O groups"}, {"frequency_cm-1": 237, "symmetry": "Au (∥ b)", "relative_intensity": 0, "raman_active": false, "kinetic_energy": "Co 47%, O 45%"}, {"frequency_cm-1": 244, "symmetry": "Bu (⊥ b)", "relative_intensity": 0, "raman_active": false, "kinetic_energy": "O 74%", "motion": "shifts H₂O groups"}, {"frequency_cm-1": 244, "symmetry": "Au (∥ b)", "relative_intensity": 2, "raman_active": false, "kinetic_energy": "O 80%", "motion": "shifts H₂O groups"}, {"frequency_cm-1": 255, "symmetry": "Ag", "relative_intensity": null, "raman_active": true, "kinetic_energy": "O 84%", "motion": "shifts H₂O groups"}, {"frequency_cm-1": 260, "symmetry": "Au (∥ b)", "relative_intensity": 6, "raman_active": false, "kinetic_energy": "O 58%, C 20%, Co 17%"}, {"frequency_cm-1": 264, "symmetry": "Bu (⊥ b)", "relative_intensity": 0, "raman_active": false, "kinetic_energy": "O 53%, Co 32%"}, {"frequency_cm-1": 290, "symmetry": "Bg", "relative_intensity": null, "raman_active": true, "kinetic_energy": "O 73%, H 24%", "motion": "shifts H₂O groups"}, {"frequency_cm-1": 294, "symmetry": "Au (∥ b)", "relative_intensity": 0, "raman_active": false, "kinetic_energy": "C 52%, O 46%", "motion": "bends C₄O₄ groups"}, {"frequency_cm-1": 297, "symmetry": "Ag", "relative_intensity": null, "raman_active": true, "kinetic_energy": "O 90%", "motion": "shifts H₂O groups"}, {"frequency_cm-1": 319, "symmetry": "Bu (⊥ b)", "relative_intensity": 7, "raman_active": false, "kinetic_energy": "O 60%, H 18%", "motion": "stretches Co–O"}, {"frequency_cm-1": 336, "symmetry": "Au (∥ b)", "relative_intensity": 0, "raman_active": false, "kinetic_energy": "O 70%, Co 15%", "motion": "stretches Co–O"}, {"frequency_cm-1": 350, "symmetry": "Ag", "relative_intensity": null, "raman_active": true, "kinetic_energy": "O 91%", "motion": "shifts H₂O groups"}, {"frequency_cm-1": 366, "symmetry": "Bg", "relative_intensity": null, "raman_active": true, "kinetic_energy": "O 80%, H 18%", "motion": "bends C₄O₄ groups"}, {"frequency_cm-1": 371, "symmetry": "Bu (⊥ b)", "relative_intensity": 3, "raman_active": false, "kinetic_energy": "O 74%"}, {"frequency_cm-1": 373, "symmetry": "Bg", "relative_intensity": null, "raman_active": true, "kinetic_energy": "O 76%, H 23%", "motion": "shifts H₂O groups"}, {"frequency_cm-1": 399, "symmetry": "Au (∥ b)", "relative_intensity": 0, "raman_active": false, "kinetic_energy": "O 69%, Co 23%", "motion": "stretches Co–O"}, {"frequency_cm-1": 411, "symmetry": "Bu (⊥ b)", "relative_intensity": 1, "raman_active": false, "kinetic_energy": "O 61%, H 25%"}, {"frequency_cm-1": 414, "symmetry": "Ag", "relative_intensity": null, "raman_active": true, "kinetic_energy": "O 89%", "motion": "shifts H₂O groups"}, {"frequency_cm-1": 420, "symmetry": "Bg", "relative_intensity": null, "raman_active": true, "kinetic_energy": "H 51%, O 49%"}, {"frequency_cm-1": 421, "symmetry": "Au (∥ b)", "relative_intensity": 2, "raman_active": false, "kinetic_energy": "O 77%", "motion": "bends C₄O₄ groups"}, {"frequency_cm-1": 422, "symmetry": "Bu (⊥ b)", "relative_intensity": 2, "raman_active": false, "kinetic_energy": "O 53%, H 33%"}, {"frequency_cm-1": 435, "symmetry": "Bu (⊥ b)", "relative_intensity": 0, "raman_active": false, "kinetic_energy": "O 70%, H 15%", "motion": "stretches Co–O"}, {"frequency_cm-1": 437, "symmetry": "Au (∥ b)", "relative_intensity": 0, "raman_active": false, "kinetic_energy": "O 82%", "motion": "stretches Co–O"}, {"frequency_cm-1": 509, "symmetry": "Au (∥ b)", "relative_intensity": 1, "raman_active": false, "kinetic_energy": "H 93%", "motion": "turns H₂O groups"}, {"frequency_cm-1": 516, "symmetry": "Ag", "relative_intensity": null, "raman_active": true, "kinetic_energy": "H 91%", "motion": "turns H₂O groups"}, {"frequency_cm-1": 541, "symmetry": "Bu (⊥ b)", "relative_intensity": 16, "raman_active": false, "kinetic_energy": "H 94%", "motion": "turns H₂O groups"}, {"frequency_cm-1": 582, "symmetry": "Bg", "relative_intensity": null, "raman_active": true, "kinetic_energy": "H 91%", "motion": "turns H₂O groups"}, {"frequency_cm-1": 599, "symmetry": "Ag", "relative_intensity": null, "raman_active": true, "kinetic_energy": "H 78%", "motion": "turns H₂O groups"}, {"frequency_cm-1": 601, "symmetry": "Bg", "relative_intensity": null, "raman_active": true, "kinetic_energy": "H 86%", "motion": "turns H₂O groups"}, {"frequency_cm-1": 613, "symmetry": "Au (∥ b)", "relative_intensity": 0, "raman_active": false, "kinetic_energy": "H 94%", "motion": "turns H₂O groups"}, {"frequency_cm-1": 620, "symmetry": "Bu (⊥ b)", "relative_intensity": 8, "raman_active": false, "kinetic_energy": "H 92%", "motion": "turns H₂O groups"}, {"frequency_cm-1": 634, "symmetry": "Bg", "relative_intensity": null, "raman_active": true, "kinetic_energy": "C 85%", "motion": "bends C₄O₄ groups"}, {"frequency_cm-1": 642, "symmetry": "Ag", "relative_intensity": null, "raman_active": true, "kinetic_energy": "C 83%", "motion": "bends C₄O₄ groups"}, {"frequency_cm-1": 655, "symmetry": "Bg", "relative_intensity": null, "raman_active": true, "kinetic_energy": "O 65%, C 26%", "motion": "bends C₄O₄ groups"}, {"frequency_cm-1": 657, "symmetry": "Ag", "relative_intensity": null, "raman_active": true, "kinetic_energy": "O 54%, C 41%", "motion": "bends C₄O₄ groups"}, {"frequency_cm-1": 665, "symmetry": "Ag", "relative_intensity": null, "raman_active": true, "kinetic_energy": "C 58%, O 24%, H 18%", "motion": "bends C₄O₄ groups"}, {"frequency_cm-1": 667, "symmetry": "Bg", "relative_intensity": null, "raman_active": true, "kinetic_energy": "C 76%, O 16%", "motion": "bends C₄O₄ groups"}, {"frequency_cm-1": 689, "symmetry": "Ag", "relative_intensity": null, "raman_active": true, "kinetic_energy": "H 83%", "motion": "turns H₂O groups"}, {"frequency_cm-1": 690, "symmetry": "Bg", "relative_intensity": null, "raman_active": true, "kinetic_energy": "H 78%, O 16%", "motion": "turns H₂O groups"}, {"frequency_cm-1": 692, "symmetry": "Au (∥ b)", "relative_intensity": 13, "raman_active": false, "kinetic_energy": "H 90%", "motion": "turns H₂O groups"}, {"frequency_cm-1": 698, "symmetry": "Bu (⊥ b)", "relative_intensity": 8, "raman_active": false, "kinetic_energy": "H 89%", "motion": "turns H₂O groups"}, {"frequency_cm-1": 732, "symmetry": "Bg", "relative_intensity": null, "raman_active": true, "kinetic_energy": "H 66%, O 27%", "motion": "turns H₂O groups"}, {"frequency_cm-1": 737, "symmetry": "Ag", "relative_intensity": null, "raman_active": true, "kinetic_energy": "O 47%, H 39%"}, {"frequency_cm-1": 746, "symmetry": "Bu (⊥ b)", "relative_intensity": 0, "raman_active": false, "kinetic_energy": "H 95%", "motion": "turns H₂O groups"}, {"frequency_cm-1": 754, "symmetry": "Au (∥ b)", "relative_intensity": 2, "raman_active": false, "kinetic_energy": "H 92%", "motion": "turns H₂O groups"}, {"frequency_cm-1": 755, "symmetry": "Bg", "relative_intensity": null, "raman_active": true, "kinetic_energy": "O 49%, H 36%"}, {"frequency_cm-1": 763, "symmetry": "Ag", "relative_intensity": null, "raman_active": true, "kinetic_energy": "H 73%, O 22%", "motion": "turns H₂O groups"}, {"frequency_cm-1": 772, "symmetry": "Ag", "relative_intensity": null, "raman_active": true, "kinetic_energy": "H 81%, O 16%", "motion": "turns H₂O groups"}, {"frequency_cm-1": 787, "symmetry": "Au (∥ b)", "relative_intensity": 2, "raman_active": false, "kinetic_energy": "H 95%", "motion": "turns H₂O groups"}, {"frequency_cm-1": 795, "symmetry": "Bu (⊥ b)", "relative_intensity": 0, "raman_active": false, "kinetic_energy": "C 95%", "motion": "bends C₄O₄ groups"}, {"frequency_cm-1": 798, "symmetry": "Au (∥ b)", "relative_intensity": 0, "raman_active": false, "kinetic_energy": "C 93%", "motion": "bends C₄O₄ groups"}, {"frequency_cm-1": 860, "symmetry": "Bg", "relative_intensity": null, "raman_active": true, "kinetic_energy": "C 77%, O 16%", "motion": "bends C₄O₄ groups"}, {"frequency_cm-1": 862, "symmetry": "Ag", "relative_intensity": null, "raman_active": true, "kinetic_energy": "C 78%, O 17%", "motion": "bends C₄O₄ groups"}, {"frequency_cm-1": 898, "symmetry": "Bu (⊥ b)", "relative_intensity": 23, "raman_active": false, "kinetic_energy": "H 92%", "motion": "turns H₂O groups"}, {"frequency_cm-1": 898, "symmetry": "Au (∥ b)", "relative_intensity": 1, "raman_active": false, "kinetic_energy": "H 92%", "motion": "turns H₂O groups"}, {"frequency_cm-1": 943, "symmetry": "Bg", "relative_intensity": null, "raman_active": true, "kinetic_energy": "H 85%", "motion": "turns H₂O groups"}, {"frequency_cm-1": 964, "symmetry": "Ag", "relative_intensity": null, "raman_active": true, "kinetic_energy": "H 88%", "motion": "turns H₂O groups"}, {"frequency_cm-1": 1099, "symmetry": "Au (∥ b)", "relative_intensity": 0, "raman_active": false, "kinetic_energy": "C 68%, O 31%", "motion": "stretches C–C"}, {"frequency_cm-1": 1100, "symmetry": "Bu (⊥ b)", "relative_intensity": 0, "raman_active": false, "kinetic_energy": "C 70%, O 29%", "motion": "stretches C–C"}, {"frequency_cm-1": 1122, "symmetry": "Ag", "relative_intensity": null, "raman_active": true, "kinetic_energy": "C 97%", "motion": "stretches C–C antisymmetrically"}, {"frequency_cm-1": 1123, "symmetry": "Bu (⊥ b)", "relative_intensity": 0, "raman_active": false, "kinetic_energy": "C 68%, O 31%", "motion": "stretches C–C"}, {"frequency_cm-1": 1123, "symmetry": "Bg", "relative_intensity": null, "raman_active": true, "kinetic_energy": "C 97%", "motion": "stretches C–C antisymmetrically"}, {"frequency_cm-1": 1124, "symmetry": "Au (∥ b)", "relative_intensity": 1, "raman_active": false, "kinetic_energy": "C 69%, O 30%", "motion": "stretches C–C"}, {"frequency_cm-1": 1501, "symmetry": "Au (∥ b)", "relative_intensity": 0, "raman_active": false, "kinetic_energy": "C 73%, O 25%", "motion": "stretches C–O"}, {"frequency_cm-1": 1523, "symmetry": "Bu (⊥ b)", "relative_intensity": 17, "raman_active": false, "kinetic_energy": "C 69%, O 27%", "motion": "stretches C–O"}, {"frequency_cm-1": 1535, "symmetry": "Bu (⊥ b)", "relative_intensity": 50, "raman_active": false, "kinetic_energy": "C 66%, O 23%", "motion": "stretches C–O"}, {"frequency_cm-1": 1559, "symmetry": "Au (∥ b)", "relative_intensity": 88, "raman_active": false, "kinetic_energy": "C 68%, O 26%", "motion": "stretches C–O"}, {"frequency_cm-1": 1609, "symmetry": "Bg", "relative_intensity": null, "raman_active": true, "kinetic_energy": "C 67%, O 25%", "motion": "stretches C–O"}, {"frequency_cm-1": 1611, "symmetry": "Ag", "relative_intensity": null, "raman_active": true, "kinetic_energy": "C 49%, H 31%, O 20%", "motion": "stretches C–O"}, {"frequency_cm-1": 1644, "symmetry": "Bu (⊥ b)", "relative_intensity": 0, "raman_active": false, "kinetic_energy": "H 90%", "motion": "bends H₂O groups"}, {"frequency_cm-1": 1644, "symmetry": "Bg", "relative_intensity": null, "raman_active": true, "kinetic_energy": "H 86%", "motion": "bends H₂O groups"}, {"frequency_cm-1": 1657, "symmetry": "Bg", "relative_intensity": null, "raman_active": true, "kinetic_energy": "H 92%", "motion": "bends H₂O groups"}, {"frequency_cm-1": 1658, "symmetry": "Au (∥ b)", "relative_intensity": 0, "raman_active": false, "kinetic_energy": "H 88%", "motion": "bends H₂O groups"}, {"frequency_cm-1": 1664, "symmetry": "Ag", "relative_intensity": null, "raman_active": true, "kinetic_energy": "H 67%, C 21%", "motion": "bends H₂O groups"}, {"frequency_cm-1": 1667, "symmetry": "Bu (⊥ b)", "relative_intensity": 6, "raman_active": false, "kinetic_energy": "H 84%", "motion": "bends H₂O groups"}, {"frequency_cm-1": 1672, "symmetry": "Ag", "relative_intensity": null, "raman_active": true, "kinetic_energy": "H 88%", "motion": "bends H₂O groups"}, {"frequency_cm-1": 1676, "symmetry": "Au (∥ b)", "relative_intensity": 4, "raman_active": false, "kinetic_energy": "H 91%", "motion": "bends H₂O groups"}, {"frequency_cm-1": 1804, "symmetry": "Bg", "relative_intensity": null, "raman_active": true, "kinetic_energy": "C 77%, O 23%", "motion": "stretches C–O"}, {"frequency_cm-1": 1838, "symmetry": "Ag", "relative_intensity": null, "raman_active": true, "kinetic_energy": "C 77%, O 23%", "motion": "stretches C–O"}, {"frequency_cm-1": 3244, "symmetry": "Bu (⊥ b)", "relative_intensity": 35, "raman_active": false, "kinetic_energy": "H 94%", "motion": "stretches O–H"}, {"frequency_cm-1": 3252, "symmetry": "Ag", "relative_intensity": null, "raman_active": true, "kinetic_energy": "H 94%", "motion": "stretches O–H"}, {"frequency_cm-1": 3259, "symmetry": "Bg", "relative_intensity": null, "raman_active": true, "kinetic_energy": "H 94%", "motion": "stretches O–H"}, {"frequency_cm-1": 3261, "symmetry": "Au (∥ b)", "relative_intensity": 65, "raman_active": false, "kinetic_energy": "H 94%", "motion": "stretches O–H"}, {"frequency_cm-1": 3435, "symmetry": "Bu (⊥ b)", "relative_intensity": 32, "raman_active": false, "kinetic_energy": "H 96%", "motion": "stretches O–H symmetrically"}, {"frequency_cm-1": 3440, "symmetry": "Au (∥ b)", "relative_intensity": 0, "raman_active": false, "kinetic_energy": "H 96%", "motion": "stretches O–H symmetrically"}, {"frequency_cm-1": 3452, "symmetry": "Ag", "relative_intensity": null, "raman_active": true, "kinetic_energy": "H 96%", "motion": "stretches O–H symmetrically"}, {"frequency_cm-1": 3466, "symmetry": "Bg", "relative_intensity": null, "raman_active": true, "kinetic_energy": "H 96%", "motion": "stretches O–H symmetrically"}, {"frequency_cm-1": 3478, "symmetry": "Bu (⊥ b)", "relative_intensity": 60, "raman_active": false, "kinetic_energy": "H 92%", "motion": "stretches O–H antisymmetrically"}, {"frequency_cm-1": 3478, "symmetry": "Au (∥ b)", "relative_intensity": 100, "raman_active": false, "kinetic_energy": "H 92%", "motion": "stretches O–H antisymmetrically"}, {"frequency_cm-1": 3480, "symmetry": "Bg", "relative_intensity": null, "raman_active": true, "kinetic_energy": "H 92%", "motion": "stretches O–H antisymmetrically"}, {"frequency_cm-1": 3484, "symmetry": "Ag", "relative_intensity": null, "raman_active": true, "kinetic_energy": "H 92%", "motion": "stretches O–H antisymmetrically"}, {"frequency_cm-1": 3676, "symmetry": "Ag", "relative_intensity": null, "raman_active": true, "kinetic_energy": "H 94%", "motion": "stretches O–H"}, {"frequency_cm-1": 3678, "symmetry": "Au (∥ b)", "relative_intensity": 2, "raman_active": false, "kinetic_energy": "H 94%", "motion": "stretches O–H"}, {"frequency_cm-1": 3682, "symmetry": "Bu (⊥ b)", "relative_intensity": 20, "raman_active": false, "kinetic_energy": "H 94%", "motion": "stretches O–H"}, {"frequency_cm-1": 3692, "symmetry": "Bg", "relative_intensity": null, "raman_active": true, "kinetic_energy": "H 94%", "motion": "stretches O–H"}]}, "structure": {"cell": {"a": 8.705, "b": 13.461, "c": 6.577, "beta": 99.26}, "sites": [["Co", "4c", 0.25, 0.25, 0], ["H", "8f", 0.1012, 0.2498, 0.6089], ["H", "8f", 0.1374, 0.125, 0.2468], ["H", "8f", 0.1497, 0.0653, 0.0495], ["H", "8f", 0.2027, 0.1517, 0.6238], ["C", "8f", 0.0252, 0.425, 0.9968], ["C", "8f", 0.1168, 0.483, 0.5028], ["O", "8f", 0.0501, 0.3336, 0.9931], ["O", "8f", 0.1205, 0.1312, 0.0979], ["O", "8f", 0.1858, 0.2139, 0.6938], ["O", "8f", 0.2568, 0.4607, 0.5048]], "relaxed_in": "r²SCAN+U+rVV10 (U = 2.3 eV on Co)", "starting_structure": "a measured one from the Crystallography Open Database"}, "ground_state": {"method": "r²SCAN+U+rVV10", "program": "dft", "energy_above_hull_meV_per_atom": 148, "magnetic_order": "antiferromagnetic", "kind_of_order_is_decided_in_this_method": false}, "notes_on_the_results": {"notes": ["The second strongest line, at 1559 cm⁻¹, is 88% as strong as the strongest, so a small error could make them change places.", "The Born charges, as means over directions and each element's atoms, are 2.15 for Co, 0.63 for H, 0.79 for C and −1.29 for O. A line's dipole needn't follow from the mean Born charges, since their principal values run from 1.59 to 2.76 for Co, from 0.23 to 1.38 for H, from −0.88 to 3.22 for C and from −3.21 to −0.45 for O.", "The remaining notes are on the crystal's structure and ground state.", "The magnetic order is undecided, since the lowest states are too close to rank with confidence.", "The gap depends on the order: in r²SCAN+U+rVV10 and on the same k-points, another state, with a net moment of 3.0 μB per formula unit, has a gap that is 0.09 eV narrower."]}, "run_times": {"this_property": ["r²SCAN+U+rVV10 finite-difference Γ-point phonons with their ground state (42 atoms, 36 k-points, spin-polarised): 80 min on 16 vCPUs (Intel Xeon).", "r²SCAN+U+rVV10 single point with Berry-phase polarisation, 64 runs (42 atoms, 80 k-points, spin-polarised): 32 s to 1.7 min each on 16 vCPUs, summing to 69 min.", "HSE06 single point (42 atoms, 12 k-points, spin-polarised): 51 s on 16 vCPUs (Intel Xeon).", "HSE06 DFPT permittivity and Born charges with their ground state (42 atoms, 12 k-points, further k-points of its own for the field's response, spin-polarised): 19 min on 32 vCPUs (Intel Xeon).", "Together these used 50 vCPU-hours."]}}